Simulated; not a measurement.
{"material": "amorphous HfSiO₄", "defect": "Bi in place of Hf", "method": "These results are calculated by density functional theory, in the hybrid HSE06 unless a key names another functional. The film is modelled by 6 periodic cells, with no surface, which were chosen from 8 for a low energy, a wide gap and few dangling bonds. First the learned potential PET-MAD-S 1.6 quenched them from the melt at about 70 K/ps, with springs to keep hot anions from pairing. r²SCAN then aged each by keeping whichever of over 100 local disturbances lowered it, and r²SCAN+rVV10 relaxed it to zero stress. Plain r²SCAN then relaxed its atoms once more. Each site is a random Hf atom of a cell. The film only relaxes about the defect, and isn't melted or annealed with it, so an impurity that was there during growth may be bonded otherwise. Our plane-wave PAW DFT code relaxed each charge at fixed volume and spin, first in r²SCAN (500 eV) from distorted starts and from the neighbouring charges' structures, and then in HSE06 (450 eV) from the best of those, at Γ. Spin–orbit coupling and zero-point motion are left out. Charged cells have Kumagai and Oba's correction, and vertical levels that of Gake et al., both in our own code, with the film's dielectric constants from perturbation theory in r²SCAN, at Γ in one to three of its cells.", "known_error": "In our tests, mostly on vacancies, H and main-group guests in oxides and nitrides, a site's thermodynamic level in HSE06 moved by 0.05 eV in VASP at the same structures (root mean square), by 0.2 in a cell four times as large, and by 0.2 with 60% more starts, which moved a mean of six sites by 0.1. Most hardly moved, and a few by 1 eV or more. Those starts moved HSE06's vertical levels by 0.4 eV, and formation energies in both HSE06 and r²SCAN by 0.2, apart from two sites in Si₃N₄. Where we compared them, HSE06's gaps of such cells lay from about 1.5 eV under measured ones (SiO₂ and AlN) to about 1 over (Nb₂O₅), so whether a level near an edge is in a real film's gap isn't settled.", "check_against_measurements": "In HSE06, eleven vertical levels in amorphous oxides were 0.9 eV from measured absorption, photoemission and detrapping energies (root mean square), which misses our bar of 0.6, though an absorption also has the attraction that these leave out. The error in a change was 1.2 eV, against 2.1 for predicting none. HSE06's thermodynamic levels in two silicate glasses failed against redox potentials in melts: under 80% of pairs were in order, and changes were worse than predicting none. A melt compensates each charge and these cells don't, and the errors follow the defect's charge, by about 1 eV for each unit.", "definitions": "A level is the Fermi level at which two relaxed charges are equal in energy, whatever barrier lies between them. A vertical level keeps the atoms of its first charge, and has no attraction between electron and hole. Each method's edges are its own highest filled and lowest empty levels of the same cell with nothing added. They can be tail states, and they and the film's own traps can lie on the miscoordinated atoms that a fast quench leaves. U is the level at which a charge gains an electron less that at which it loses one. It is given only at sites where every carrier is on or beside the defect, and the spin on the Bi changes in both steps with no bond between anions made or broken, so its mean needn't be the difference of the mean levels. A carrier counts as spread if under about half of it lies in a sphere of 15 atoms' volume. So small a cell can't hold a shallow, hydrogen-like state. A state with no unpaired electron is spin-restricted. Each method has its own state of each charge, which is the lowest that it found, except that one with a spread carrier has to be 0.7 eV lower to count, and one with a carrier trapped elsewhere 0.5 eV. Charges that weren't tried can be lower, as the film itself can trap further carriers. A bond is any contact within 0.45 Å of the covalent radii's sum that no third atom bridges at over 80°. Formation energies have the Fermi level at the method's own valence edge, and exchange atoms with rhombohedral Bi and hcp Hf. They leave out what the glass itself gained, where undoing the defect shows a gain. If the Bi held all the change, its formal valence would be the charge plus 4. An atom's spin or share is that in its Voronoi cell.", "charges_tried": ["+1", "0", "−1", "−2"], "site": "2 of 6", "place_angstrom": [0.16, 4.84, 1.02], "bonds_of_the_Hf_that_was_there_in_r2scan": "O at 1.93, O at 1.96, O at 1.97, O at 2.21, O at 2.27, O at 2.35 Å", "the_host_cells_atoms_by_number_of_bonds_in_r2scan": {"Hf": {"5": 3, "6": 8, "7": 5, "8": 2}, "O": {"2": 35, "3": 32, "4": 5}, "Si": {"4": 18}}, "structure_before_relaxing_made_from_the_r2scan_host": {"lattice_angstrom": [[11.216, -0.168, -0.146], [-0.168, 11.274, -0.493], [-0.139, -0.49, 11.715]], "positions_angstrom": {"Hf1": [1.93, 1.25, 8.39], "Hf2": [2.91, 9.06, 1.54], "Hf3": [10.09, 8.39, 4.92], "Hf4": [9.53, 5.81, 10.0], "Hf5": [2.87, 10.13, 9.76], "Hf6": [6.29, 4.38, 2.33], "Hf7": [3.73, 6.86, 9.02], "Hf8": [10.75, 9.46, 1.72], "Hf9": [5.75, 0.67, 1.84], "Hf10": [1.45, 8.65, 7.02], "Hf11": [9.83, 2.53, 3.53], "Hf12": [9.43, 9.12, 8.58], "Hf13": [6.83, 5.53, 8.17], "Hf14": [1.08, 7.36, 10.75], "Hf15": [6.08, 7.21, 0.32], "Hf16": [0.97, 0.13, 5.03], "Hf17": [6.47, 8.53, 9.3], "O18": [9.74, 5.62, 2.14], "O19": [7.27, 0.01, 6.18], "O20": [1.06, 9.47, 5.3], "O21": [1.35, 10.7, 2.19], "O22": [5.61, 6.73, 10.04], "O23": [9.31, 8.12, 2.23], "O24": [11.22, 6.27, -0.28], "O25": [7.49, 9.39, 7.6], "O26": [4.58, 8.04, 1.12], "O27": [2.6, 1.83, 1.89], "O28": [9.45, 2.21, 8.17], "O29": [4.78, 4.81, 3.42], "O30": [7.71, 4.03, 3.76], "O31": [6.89, 4.81, 6.34], "O32": [3.09, 2.79, 7.92], "O33": [0.94, 1.02, 6.74], "O34": [7.64, 3.45, 0.33], "O35": [2.51, 5.75, 4.5], "O36": [10.19, -0.3, 8.95], "O37": [7.93, 9.89, 9.94], "O38": [8.47, 1.25, 4.09], "O39": [7.17, 4.47, 9.86], "O40": [9.7, 3.88, 11.03], "O41": [3.83, 0.64, 9.33], "O42": [7.16, 6.43, 2.04], "O43": [5.62, 9.14, 5.75], "O44": [0.48, 1.97, 9.48], "O45": [6.55, 2.37, 5.43], "O46": [9.89, 2.95, 1.48], "O47": [4.76, 4.96, 8.35], "O48": [11.25, 4.01, 7.08], "O49": [0.69, 6.78, 6.68], "O50": [2.0, 0.77, -0.49], "O51": [8.05, 7.11, 8.97], "O52": [5.71, 2.35, 10.27], "O53": [11.26, 1.35, 3.76], "O54": [1.95, -0.84, 8.53], "O55": [7.51, 0.28, 1.08], "O56": [3.42, 7.96, 6.87], "O57": [9.55, 10.2, 0.39], "O58": [0.28, 7.05, 3.86], "O59": [8.51, 6.8, -0.02], "O60": [8.97, 4.82, 8.13], "O61": [2.76, 0.8, 4.42], "O62": [4.92, 6.66, 5.15], "O63": [4.0, 4.26, 5.93], "O64": [10.4, 7.92, 9.88], "O65": [4.52, 8.95, 9.31], "O66": [2.79, 6.28, 10.58], "O67": [2.41, 8.95, 11.32], "O68": [0.91, 8.43, 1.08], "O69": [9.02, 3.35, 5.86], "O70": [3.8, 10.9, 1.83], "O71": [0.2, 5.91, 9.16], "O72": [5.77, 7.29, 7.58], "O73": [6.1, 0.27, 3.76], "O74": [1.98, 8.13, 9.0], "O75": [10.45, 9.96, 3.64], "O76": [1.57, 5.7, 2.08], "O77": [9.32, 1.36, 10.7], "O78": [4.89, 0.57, -0.14], "O79": [2.42, 5.34, 7.86], "O80": [9.3, 6.49, 4.73], "O81": [10.82, 4.25, 3.93], "O82": [3.54, 2.85, -0.38], "O83": [6.97, 9.04, -0.13], "O84": [8.25, 8.99, 5.14], "O85": [5.72, 2.57, 1.97], "O86": [-0.79, 8.85, 7.06], "O87": [5.74, 5.06, 0.31], "O88": [2.63, 7.98, 3.17], "O89": [1.11, 3.29, 0.37], "Si90": [7.08, 0.92, 4.85], "Si91": [2.23, 2.15, 0.32], "Si92": [10.29, 5.73, 3.76], "Si93": [9.19, 3.06, 0.0], "Si94": [7.47, 3.69, 5.36], "Si95": [4.91, 7.8, 6.26], "Si96": [8.21, -0.95, 0.35], "Si97": [8.7, 6.79, 1.59], "Si98": [3.6, 4.21, 7.48], "Si99": [6.42, 3.61, 10.97], "Si100": [4.05, 5.35, 4.75], "Si101": [7.13, 9.71, 6.02], "Si102": [10.17, 1.27, 9.29], "Si103": [1.81, 6.64, 3.36], "Si104": [4.61, 1.87, -1.09], "Si105": [2.7, 0.56, 2.85], "Si106": [0.77, 5.55, 7.69], "Si107": [9.69, 3.58, 7.34], "Bi108": [0.16, 4.84, 1.02]}}, "gap_in_hse06_ev": 6.01, "gap_in_r2scan_ev": 4.84, "levels": [{"charges": "+1/0", "above_valence_edge_in_hse06_ev": 1.89, "below_conduction_edge_in_hse06_ev": 4.12, "above_valence_edge_in_r2scan_ev": 0.81, "notes_on_hse06": ["Here the spin changes on the atoms beside the Bi, and hardly on the Bi itself."]}, {"charges": "0/−1", "above_valence_edge_in_hse06_ev": 1.19, "below_conduction_edge_in_hse06_ev": 4.82, "above_valence_edge_in_r2scan_ev": 0.44, "notes_on_hse06": ["Here the spin changes on the atoms beside the Bi, and hardly on the Bi itself."]}, {"charges": "−1/−2", "above_valence_edge_in_hse06_ev": 4.89, "below_conduction_edge_in_hse06_ev": 1.12, "above_valence_edge_in_r2scan_ev": 4.15}, {"charges": "+1/−1", "above_valence_edge_in_hse06_ev": 1.54, "below_conduction_edge_in_hse06_ev": 4.47, "above_valence_edge_in_r2scan_ev": 0.63}], "vertical_levels": [{"from_charge": "0", "to_charge": "−1", "above_valence_edge_in_hse06_ev": 3.02, "below_conduction_edge_in_hse06_ev": 2.99}, {"from_charge": "−1", "to_charge": "0", "above_valence_edge_in_hse06_ev": 0.19, "below_conduction_edge_in_hse06_ev": 5.82}, {"from_charge": "−2", "to_charge": "−1", "above_valence_edge_in_hse06_ev": 3.42, "below_conduction_edge_in_hse06_ev": 2.59}], "states_in_hse06": [{"charge": "+1", "unpaired_electrons": 0, "lowest_of_the_charges_tried_at_fermi_levels": "below 1.54 eV", "formation_energy_in_r2scan_ev": 7.27, "correction_included_in_hse06_ev": 0.12, "bonds_of_the_added_Bi": "O at 2.06, O at 2.08, O at 2.32 Å", "new_bonds_between_anions": ["O24–O68 at 1.44 Å"], "other_minima": [{"uncorrected_energy_over_this_in_hse06_ev": 0.06, "unpaired_electrons": 0}], "unpaired_electrons_tried_in_either_method": [0], "starts": {"HSE06": 2, "r²SCAN": 24}, "largest_force_ev_per_angstrom": 0.046, "relaxed_positions_of_atoms_that_moved_over_0.15_angstrom": {"Hf2": [3.23, 8.89, 1.48], "Hf3": [9.72, 8.0, 4.85], "Hf4": [9.48, 6.01, 10.03], "Hf8": [10.69, 9.63, 1.95], "Hf11": [10.1, 2.08, 3.26], "Hf12": [9.46, 9.27, 8.4], "Hf14": [1.1, 7.51, 10.6], "Hf15": [6.3, 7.15, 0.28], "Hf16": [1.03, -0.13, 5.15], "O18": [9.57, 5.38, 2.19], "O19": [7.38, -0.14, 6.08], "O20": [1.76, 9.52, 5.3], "O21": [1.55, 10.21, 2.15], "O23": [9.39, 8.0, 2.45], "O24": [11.13, 6.87, 0.11], "O26": [4.94, 8.05, 1.25], "O27": [2.6, 1.47, 1.87], "O34": [7.77, 3.66, 0.27], "O35": [2.53, 5.65, 4.35], "O38": [8.68, 1.25, 4.24], "O40": [10.01, 4.08, 11.18], "O43": [5.45, 9.2, 5.87], "O45": [6.66, 2.29, 5.57], "O46": [9.59, 2.6, 1.5], "O49": [0.61, 6.81, 6.89], "O50": [1.84, 0.48, -0.5], "O52": [5.55, 2.39, 10.44], "O53": [11.18, 0.42, 3.23], "O55": [7.4, 0.29, 0.91], "O56": [3.39, 7.78, 6.98], "O57": [9.41, 10.16, 0.58], "O58": [0.26, 6.6, 3.74], "O60": [9.01, 4.93, 8.25], "O61": [2.65, 0.7, 4.38], "O64": [10.4, 7.95, 9.65], "O68": [0.38, 8.31, 0.75], "O69": [8.99, 3.48, 6.0], "O70": [3.96, 10.75, 1.98], "O71": [0.25, 5.85, 9.4], "O73": [6.29, 0.4, 3.69], "O75": [10.63, 9.55, 3.95], "O76": [1.54, 5.12, 1.94], "O77": [9.38, 1.57, 10.67], "O78": [4.7, 0.57, -0.1], "O80": [9.36, 6.06, 4.77], "O81": [10.79, 3.81, 3.92], "O82": [3.2, 2.75, -0.33], "O83": [6.98, 9.06, -0.29], "O84": [7.93, 8.62, 5.1], "O85": [5.72, 2.62, 1.81], "O86": [-0.8, 8.93, 6.81], "O88": [2.42, 7.55, 2.58], "O89": [0.77, 2.76, 0.58], "Si91": [2.03, 1.8, 0.39], "Si92": [10.28, 5.3, 3.68], "Si93": [9.35, 3.23, 0.05], "Si97": [8.77, 6.69, 1.71], "Si101": [7.02, 9.61, 5.98], "Si103": [1.72, 6.21, 3.09], "Si104": [4.45, 1.91, -0.99], "Si105": [2.72, 0.25, 2.87], "Si106": [0.76, 5.55, 7.85], "Bi108": [1.22, 4.68, -0.05]}}, {"charge": "0", "unpaired_electrons": 1, "carriers": "on or beside the defect", "formation_energy_in_r2scan_ev": 8.08, "bonds_of_the_added_Bi": "O at 2.06, O at 2.13, O at 2.36, O at 2.41 Å", "atoms_with_most_spin": [{"atom": "O24", "spin": 0.47, "from_the_added_atom_angstrom": 2.4, "bonds": "Hf at 2.05, Hf at 2.18, Bi at 2.36 Å"}, {"atom": "O68", "spin": 0.44, "from_the_added_atom_angstrom": 4.0, "bonds": "Hf at 2.06, Hf at 2.08, Hf at 2.51 Å"}], "other_minima": [{"uncorrected_energy_over_this_in_hse06_ev": 0.17, "unpaired_electrons": 1}], "unpaired_electrons_tried_in_either_method": [1], "starts": {"HSE06": 3, "r²SCAN": 27}, "largest_force_ev_per_angstrom": 0.008, "relaxed_positions_of_atoms_that_moved_over_0.15_angstrom": {"Hf2": [3.08, 8.91, 1.51], "Hf3": [9.76, 8.0, 4.82], "Hf8": [10.75, 9.62, 1.93], "Hf11": [10.08, 2.07, 3.22], "Hf12": [9.44, 9.22, 8.39], "Hf14": [1.01, 7.55, 10.67], "Hf15": [6.24, 7.19, 0.31], "Hf16": [1.13, -0.12, 5.09], "O18": [9.57, 5.38, 2.15], "O19": [7.34, -0.15, 6.06], "O20": [1.85, 9.59, 5.37], "O21": [1.63, 10.33, 2.32], "O23": [9.4, 8.01, 2.45], "O24": [11.17, 6.58, -0.15], "O26": [4.81, 8.04, 1.2], "O27": [2.68, 1.54, 1.89], "O34": [7.73, 3.59, 0.23], "O35": [2.52, 5.49, 4.31], "O38": [8.66, 1.22, 4.22], "O40": [9.91, 3.96, 11.03], "O43": [5.45, 9.16, 5.83], "O45": [6.65, 2.28, 5.53], "O46": [9.57, 2.55, 1.45], "O50": [1.87, 0.52, -0.44], "O52": [5.52, 2.44, 10.38], "O53": [11.18, 0.44, 3.23], "O55": [7.46, 0.29, 0.91], "O56": [3.39, 7.78, 7.0], "O57": [9.44, 10.11, 0.56], "O58": [0.3, 6.57, 3.68], "O64": [10.38, 7.99, 9.69], "O68": [0.67, 8.54, 0.91], "O70": [3.99, 10.75, 1.93], "O73": [6.28, 0.39, 3.66], "O75": [10.74, 9.5, 3.94], "O76": [1.7, 5.29, 1.8], "O80": [9.39, 6.05, 4.73], "O81": [10.79, 3.8, 3.86], "O82": [3.22, 2.78, -0.34], "O84": [7.96, 8.64, 5.08], "O85": [5.74, 2.61, 1.81], "O86": [-0.8, 8.89, 6.81], "O88": [2.54, 7.62, 2.84], "O89": [0.8, 2.81, 0.64], "Si91": [2.05, 1.86, 0.42], "Si92": [10.3, 5.3, 3.62], "Si101": [7.02, 9.59, 5.97], "Si103": [1.78, 6.23, 3.08], "Si104": [4.44, 1.94, -1.03], "Si105": [2.84, 0.33, 2.91], "Bi108": [1.21, 4.75, -0.13]}}, {"charge": "−1", "unpaired_electrons": 0, "carriers": "on or beside the defect", "lowest_of_the_charges_tried_at_fermi_levels": "above 1.54 eV and below 4.89 eV", "formation_energy_in_r2scan_ev": 8.52, "correction_included_in_hse06_ev": 0.15, "bonds_of_the_added_Bi": "O at 2.07, O at 2.18, O at 2.25, O at 2.58, O at 2.59 Å", "unpaired_electrons_tried_in_either_method": [0, 2], "starts": {"HSE06": 2, "r²SCAN": 42}, "largest_force_ev_per_angstrom": 0.017, "relaxed_positions_of_atoms_that_moved_over_0.15_angstrom": {"Hf3": [10.11, 7.83, 5.03], "Hf4": [9.41, 5.67, 10.08], "Hf8": [10.81, 9.53, 1.96], "Hf10": [1.55, 8.78, 7.05], "Hf11": [10.11, 2.02, 3.19], "Hf12": [9.54, 9.37, 8.43], "Hf14": [0.93, 7.64, 10.71], "Hf16": [1.21, -0.12, 5.11], "O18": [9.49, 5.34, 2.15], "O19": [7.51, -0.28, 5.96], "O20": [2.04, 9.71, 5.46], "O21": [1.69, 10.43, 2.48], "O23": [9.45, 7.98, 2.36], "O24": [11.12, 6.49, -0.4], "O26": [4.71, 8.04, 1.21], "O27": [2.67, 1.63, 1.96], "O28": [9.5, 2.36, 8.16], "O30": [7.5, 3.99, 3.86], "O31": [6.73, 4.64, 6.41], "O32": [2.97, 2.92, 7.98], "O35": [2.46, 5.5, 4.29], "O36": [10.26, -0.09, 8.72], "O37": [8.09, 9.87, 9.92], "O38": [8.64, 1.25, 4.14], "O41": [3.72, 0.79, 9.37], "O45": [6.64, 2.15, 5.54], "O46": [9.56, 2.46, 1.41], "O47": [4.63, 5.07, 8.36], "O48": [11.18, 4.17, 7.02], "O49": [0.59, 6.92, 6.49], "O50": [1.95, 0.6, -0.39], "O52": [5.51, 2.52, 10.34], "O53": [11.15, 0.38, 3.33], "O55": [7.49, 0.3, 0.91], "O56": [3.48, 7.85, 7.02], "O57": [9.48, 10.13, 0.62], "O58": [0.25, 6.56, 3.63], "O64": [10.63, 8.5, 9.78], "O66": [2.57, 6.28, 10.55], "O67": [2.61, 8.9, 11.31], "O68": [0.86, 8.65, 1.0], "O70": [3.99, 10.82, 1.89], "O71": [0.0, 6.18, 9.02], "O73": [6.29, 0.29, 3.64], "O75": [10.93, 9.34, 4.0], "O76": [1.77, 5.48, 1.7], "O79": [2.27, 5.47, 7.82], "O80": [9.44, 5.96, 4.77], "O81": [10.81, 3.76, 3.8], "O82": [3.26, 2.85, -0.28], "O84": [8.28, 8.51, 5.24], "O86": [-0.61, 9.01, 6.93], "O88": [2.53, 7.71, 2.97], "O89": [0.83, 2.91, 0.67], "Si90": [7.24, 0.82, 4.81], "Si91": [2.08, 1.94, 0.47], "Si92": [10.27, 5.25, 3.6], "Si98": [3.46, 4.33, 7.49], "Si101": [7.21, 9.48, 5.95], "Si102": [10.2, 1.42, 9.25], "Si103": [1.78, 6.31, 3.07], "Si104": [4.45, 2.0, -1.03], "Si105": [2.9, 0.43, 2.97], "Si106": [0.65, 5.74, 7.6], "Bi108": [1.26, 4.86, -0.2]}}, {"charge": "−2", "unpaired_electrons": 1, "carriers": "on or beside the defect", "lowest_of_the_charges_tried_at_fermi_levels": "above 4.89 eV", "formation_energy_in_r2scan_ev": 12.67, "correction_included_in_hse06_ev": 0.63, "bonds_of_the_added_Bi": "O at 2.10, O at 2.16, O at 2.47 Å", "atoms_with_most_spin": [{"atom": "Bi108", "spin": 0.59}], "other_minima": [{"uncorrected_energy_over_this_in_hse06_ev": 0.12, "unpaired_electrons": 1}, {"uncorrected_energy_over_this_in_hse06_ev": 0.17, "unpaired_electrons": 1}], "unpaired_electrons_tried_in_either_method": [1], "starts": {"HSE06": 3, "r²SCAN": 39}, "largest_force_ev_per_angstrom": 0.021, "relaxed_positions_of_atoms_that_moved_over_0.15_angstrom": {"Hf2": [2.97, 8.91, 1.36], "Hf3": [9.62, 8.35, 4.67], "Hf4": [9.34, 5.78, 10.16], "Hf8": [10.82, 9.09, 1.64], "Hf10": [1.22, 8.77, 7.14], "Hf11": [9.97, 2.39, 3.51], "Hf12": [9.49, 9.58, 8.28], "Hf14": [0.9, 7.71, 10.56], "Hf16": [1.11, 0.0, 5.12], "O18": [9.49, 5.4, 2.25], "O20": [1.52, 9.52, 5.41], "O21": [1.37, 10.44, 2.09], "O23": [9.21, 7.96, 2.37], "O24": [10.34, 7.76, -0.65], "O26": [4.74, 8.12, 1.04], "O27": [2.57, 1.52, 1.72], "O28": [9.31, 2.49, 8.25], "O29": [4.76, 4.66, 3.55], "O33": [1.09, 1.03, 6.76], "O34": [7.81, 3.6, 0.39], "O36": [10.21, 0.12, 8.74], "O37": [8.16, 9.88, 9.91], "O40": [9.87, 4.11, 11.17], "O42": [6.97, 6.4, 2.22], "O43": [5.34, 9.22, 5.87], "O44": [0.48, 2.36, 9.38], "O46": [9.8, 2.65, 1.59], "O48": [11.16, 4.14, 7.16], "O49": [0.55, 6.89, 6.89], "O50": [1.95, 0.95, -0.88], "O52": [5.81, 2.33, 10.4], "O53": [11.3, 1.1, 3.78], "O54": [2.08, -0.75, 8.5], "O56": [3.34, 7.76, 6.98], "O57": [9.59, 10.15, 0.55], "O58": [0.4, 6.76, 3.33], "O59": [8.25, 6.6, 0.18], "O60": [8.88, 5.04, 8.07], "O61": [2.78, 0.68, 4.29], "O63": [3.85, 4.34, 6.03], "O64": [11.04, 8.72, 8.99], "O66": [2.73, 6.59, 10.67], "O67": [2.21, 9.25, 11.28], "O68": [1.07, 8.15, 0.96], "O70": [3.85, 10.75, 1.79], "O71": [0.11, 6.01, 9.35], "O74": [2.17, 8.27, 8.97], "O75": [10.65, 9.67, 3.59], "O76": [2.38, 5.64, 1.82], "O77": [9.45, 1.61, 10.73], "O79": [2.3, 5.35, 8.05], "O80": [9.58, 6.38, 4.71], "O81": [10.89, 4.1, 4.01], "O83": [7.11, 8.98, -0.25], "O84": [7.78, 8.85, 4.97], "O86": [-0.97, 9.19, 6.61], "O89": [1.03, 3.16, 0.49], "Si92": [10.42, 5.55, 3.61], "Si93": [9.44, 3.25, 0.16], "Si97": [8.54, 6.6, 1.78], "Si98": [3.49, 4.28, 7.59], "Si101": [6.88, 9.7, 6.0], "Si102": [10.19, 1.63, 9.29], "Si103": [2.01, 6.53, 3.09], "Si105": [2.68, 0.32, 2.75], "Si106": [0.68, 5.64, 7.86], "Si107": [9.59, 3.78, 7.33], "Bi108": [1.66, 5.14, -0.1]}}]}